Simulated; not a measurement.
{"defect": "Si in place of Hf", "place": "2.9 Å from the electrode's outer plane at interface 1", "stack": "monoclinic HfO₂(001) between Ti₃AlC(001) electrodes", "series": ["Si in place of the oxide's cation, in a stack of monoclinic HfO₂(001) between Ti₃AlC(001) electrodes, by its depth", "Impurities in place of the oxide's cation at interface 1, in a stack of monoclinic HfO₂(001) between Ti₃AlC(001) electrodes, by the element", "Si in place of the oxide's cation at the interface, for monoclinic HfO₂ between electrodes, by the electrode"], "model": "The clean cell has 276 atoms and an area of 132 Å², with sides of 11.5 and 11.6 Å. It repeats the electrode and the oxide with no vacuum, so it's a shorted capacitor with two interfaces, whose outer planes of metal are 18.8 Å apart. The electrode is 5 atomic planes of cubic antiperovskite Ti₃AlC(001), ending in its planes of Ti and Al, as a stand-in for TiAlC. It's strained by −1.7% and −3.0% in the plane, to fit the oxide, which has r²SCAN's lattice. The oxide has its exact formula, with no further oxygen for the electrode. From interface 1 to 2, its planes of 10 cations have 10, 20, 20, 20, 20, 20 and 10 O atoms before, between and after them. The learned potential PET-MAD annealed its faces from 2200 K, with springs that kept the electrode whole and the layers from mixing. r²SCAN took the lowest of 2 such stacks, tried 14 local disturbances on it (none of the last round lowered it by over 0.06 eV), and relaxed its atoms and period. It is one model, and a real interface has many structures.", "method": "Plane-wave PAW DFT, with waves that fade out about a cutoff of 510 eV and end at 561, a shifted 2×2×1 k-mesh and 0.2 eV of Gaussian smearing, extrapolated to none. The meta-GGA r²SCAN relaxed all the atoms. The screened hybrid HSE06, the meta-GGA LAK and the GGA PBEsol are single points on its structures. Each functional's last run had a search for lower electronic states, and a free spin unless a note says otherwise. A hybrid gives the oxide the widest gap of these, and is the least suited to the metal. The learned potential PET-MAD relaxed 15 starts at this site. r²SCAN relaxed 3 of the resulting forms. Before r²SCAN's lowest form was chosen, another learned potential relaxed 64 distortions of the best so far, and r²SCAN relaxed 3 of the new forms that it gave. The lattice is the clean stack's. Every formation energy includes r²SCAN's step to a 4×4×1 mesh, which is −0.00 eV. The oxide's band edges are its bulk's in the same functional, lined up by the potential at its inner atoms. The cell is neutral, so any charge on the defect comes from the electrodes, whose Fermi level sets it. Every value is for this cell's 7.5 × 10¹³ defects per cm², with no correction to a lone defect. Inside the oxide that density favours smaller charges, lowers a positive defect's levels and raises a negative one's. No value has vibrations or temperature.", "known_errors": "Against 10 measured barriers for electrons, in stacks with stoichiometric interfaces, HSE06 was 1.34 eV off on average (42% of their size), mostly too low. That failed our check, as it did no better between like cases than predicting no change. Against 8 measured barriers for electrons, in stacks with oxidised interfaces, HSE06 was 0.80 eV off on average (25% of their size), mostly too low. That failed our check, as it did no better between like cases than predicting no change. A defect's shift of the barrier had the measured sign in 9 of 9 cases in HSE06, as a median over sites, though 7 of those medians were under 0.1 eV. No formation energy or size of a shift was checked. Where this model's barriers differ from a real gate's, a defect inside the oxide can take another charge there, and its energy differs by about its charge times that. In r²SCAN, doubling the cell's area (at one k-point) lowered the formation energies of charged defects inside the oxide by 0.07 to 0.21 eV in HfO₂ (four cases, averaging 3.5% of their mean size) and by 0.4 to 0.5 eV in SiO₂ (three, 23%). It moved two in amorphous Al₂O₃ by −0.1 and +0.7 eV, the second of which had rebuilt the small cell's glass, and two at an interface by up to 0.06 eV. A harder search, from other random starts, agreed within 0.02 eV in 22 of 23 sampled cases, and lowered one O vacancy in a glass by 1.4 eV (23%). Both used only PET-MAD. Further starts from another learned potential lowered 5 of 50 cases by over 0.1 eV, by a median of 0.4 eV (19%) and up to 4.8, and the method says whether this case had those. No search annealed, so a lower form can still be missed, above all in a glass.", "notes": ["The barrier's shift is this form's, and not the defect's in general. In r²SCAN another form is as low, within 0.01 eV, and at this cell's density shifts it by +0.34 eV instead of +0.05.", "In PBEsol the oxide's inner atoms hold a little charge at the Fermi level, in the tails of the electrode's states or in states of their own.", "With a free spin HSE06 makes a false magnet of this electrode (0.12 μB on its average atom), so its values here have no spin.", "In LAK and r²SCAN the spins of far atoms differ from the clean stack's, which adds noise to that energy."], "conventions": "A formation energy exchanges atoms with Si and hcp Hf. A solid element has its r²SCAN structure and no spin, and a hybrid's energy for a metal is a doubtful zero. Edges and peaks count from the Fermi level, and the near atoms' places from the defect, with z rising through the oxide from interface 1 to 2. The barrier runs from the Fermi level to the oxide's conduction edge. The bands' shift fades towards a far electrode because the two are shorted. The barrier's shift follows that of the bands back to the nearer interface, and a positive one raises the electrode's effective work function. A peak is one in the density of Kohn–Sham states on the oxide's atoms near the defect, between −5 and +2.8 eV, and isn't a charge transition level. An orbital of both spins that lay wholly on those atoms would count as two states.", "the_site_in_the_clean_stack_in_r²SCAN": [{"atom": "Hf114", "bonds_angstrom": ["O 2.03", "O 2.04", "O 2.05", "O 2.11", "O 2.24", "O 2.38"], "bader_charge": 2.55}], "formation_energy_eV": {"HSE06": 2.92, "LAK": 2.86, "r²SCAN": 2.93, "PBEsol": 2.78}, "electron_barrier_of_the_clean_interface_eV": {"HSE06": 0.85, "LAK": 0.69, "r²SCAN": 0.57, "PBEsol": 0.41}, "shift_of_that_barrier_eV": {"HSE06": 0.04, "LAK": 0.05, "r²SCAN": 0.05, "PBEsol": 0.02}, "agreement_of_the_functionals": {"formation_energy": "the same sign in all, with a spread of 0.15 eV, or 5% of its mean size", "shift_of_the_barrier": "within 0.02 eV of zero in some, with a spread of 0.03 eV"}, "relaxed_structure": {"r²SCAN": {"bonds_angstrom": {"Si277": {"O99": 1.63, "O104": 1.63, "O120": 1.65, "O134": 1.67}}, "largest_move_of_a_host_atom_angstrom": {"within 5 Å": 0.68, "beyond": 0.28}, "near_atoms_angstrom": {"Si277": [0.0, 0.0, 0.0], "O99": [1.36, -0.5, -0.75], "O104": [-0.47, 1.29, -0.88], "O120": [-1.32, -0.92, 0.34], "O134": [0.13, 0.55, 1.58], "O123": [2.62, -0.4, 1.47], "Hf140": [-1.92, 0.08, 2.35], "O129": [0.71, -2.71, 1.46], "O125": [-2.39, 1.95, 0.97], "Hf110": [-1.15, 3.1, -0.22], "Ti86": [1.62, -1.08, -2.76], "Hf108": [3.38, 0.41, -0.17], "Ti92": [-1.05, 1.69, -2.83], "Hf143": [1.81, 1.02, 2.81], "Al93": [-1.1, -1.07, -3.14], "Hf111": [-3.08, -1.85, -0.12], "O119": [0.64, 3.56, 0.51]}}}, "other_minima_without_the_electronic_search": {"r²SCAN": [{"eV_higher": 0.04, "bonded_to": "three O, one Hf and one Ti", "spin_in_the_oxide_muB": 0.1}, {"eV_higher": 0.91, "bonded_to": "four O", "spin_in_the_oxide_muB": 0.1}]}, "electrons": {"HSE06": {"oxide_edges_nearest_the_defect_in_the_clean_stack_eV": {"valence": -4.83, "conduction": 0.85}, "those_edges_as_the_layer_of_defects_shifts_them_eV": {"valence": -4.77, "conduction": 0.91}, "peaks_that_it_adds_in_that_gap": "none found", "bader_electrons_gained_by_the_electrode": 0.1, "bader_charges": {"Si277": 3.29, "O99": -1.6, "O104": -1.58, "O120": -1.55, "O134": -1.55}, "their_changes_from_the_clean_stack": {"O99": -0.2, "O104": -0.19, "O120": -0.18, "O134": -0.18}, "shift_of_the_oxide's_bands_eV_by_distance_from_that_interface": {"4 Å": 0.06, "7 Å": 0.02, "10 Å": 0.02, "12 Å": 0.01, "15 Å": 0.01}}, "LAK": {"oxide_edges_nearest_the_defect_in_the_clean_stack_eV": {"valence": -4.11, "conduction": 0.69}, "those_edges_as_the_layer_of_defects_shifts_them_eV": {"valence": -4.04, "conduction": 0.76}, "peaks_that_it_adds_in_that_gap": "none found", "bader_electrons_gained_by_the_electrode": 0.09, "bader_charges": {"Si277": 3.34, "O99": -1.61, "O104": -1.58, "O120": -1.56, "O134": -1.56}, "their_changes_from_the_clean_stack": {"O99": -0.22, "O104": -0.2, "O120": -0.19, "O134": -0.19}, "spin_on_the_near_atoms_muB": 0.6, "shift_of_the_oxide's_bands_eV_by_distance_from_that_interface": {"4 Å": 0.06, "7 Å": 0.02, "10 Å": 0.02, "12 Å": 0.01, "15 Å": 0.0}}, "r²SCAN": {"oxide_edges_nearest_the_defect_in_the_clean_stack_eV": {"valence": -4.01, "conduction": 0.57}, "those_edges_as_the_layer_of_defects_shifts_them_eV": {"valence": -3.95, "conduction": 0.63}, "peaks_that_it_adds_in_that_gap": "none found", "bader_electrons_gained_by_the_electrode": 0.1, "bader_charges": {"Si277": 3.31, "O99": -1.59, "O104": -1.57, "O120": -1.54, "O134": -1.54}, "their_changes_from_the_clean_stack": {"O99": -0.22, "O104": -0.2, "O120": -0.2, "O134": -0.2}, "spin_on_the_near_atoms_muB": 0.59, "shift_of_the_oxide's_bands_eV_by_distance_from_that_interface": {"4 Å": 0.06, "7 Å": 0.02, "10 Å": 0.01, "12 Å": 0.0, "15 Å": 0.0}}, "PBEsol": {"oxide_edges_nearest_the_defect_in_the_clean_stack_eV": {"valence": -3.56, "conduction": 0.41}, "those_edges_as_the_layer_of_defects_shifts_them_eV": {"valence": -3.52, "conduction": 0.45}, "peaks_that_it_adds_in_that_gap": "none found", "bader_electrons_gained_by_the_electrode": 0.1, "bader_charges": {"Si277": 3.21, "O99": -1.55, "O104": -1.52, "O120": -1.49, "O134": -1.49}, "their_changes_from_the_clean_stack": {"O99": -0.22, "O104": -0.21, "O120": -0.2, "O134": -0.21}, "spin_on_the_near_atoms_muB": 0.0, "shift_of_the_oxide's_bands_eV_by_distance_from_that_interface": {"4 Å": 0.04, "7 Å": 0.01, "10 Å": 0.01, "12 Å": 0.0, "15 Å": 0.01}}}, "run_times": ["search of the defect's forms with the learned potential PET-MAD (276 atoms): 243 s on 16 vCPUs (AMD EPYC).", "relaxation with r²SCAN (276 atoms): 187 s on 16 vCPUs (AMD EPYC).", "single point with r²SCAN, 3 runs (276 atoms): 1,720 to 5,614 s each on 32 vCPUs (AMD EPYC, AMD EPYC 9755).", "relaxation with r²SCAN, 4 runs (276 atoms): 1,048 to 1,691 s each on 32 vCPUs (AMD EPYC, Intel Xeon).", "relaxation with r²SCAN, 4 runs (276 atoms): 53 to 97 s each on one H100.", "relaxations with a learned potential, and not DFT (276 atoms): 13 s on one shared H100.", "single point with r²SCAN (276 atoms): 109 s on one H200.", "single point with r²SCAN (276 atoms): 114 s on one H100.", "single point with HSE06, 2 runs (276 atoms): 100 to 821 s each on one H200.", "single point with HSE06 (276 atoms): 101 s on one H100.", "single point with LAK (276 atoms): 1,757 s on 32 vCPUs (AMD EPYC).", "single point with LAK (276 atoms): 112 s on one H100.", "single point with PBEsol (276 atoms): 1,761 s on 32 vCPUs (AMD EPYC).", "single point with PBEsol (276 atoms): 83 s on one H100."]}